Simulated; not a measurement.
{"formula": "Ti3Zn2O", "space_group": "P4_132", "property": "surface energy and work function", "of": {"face": "(1 0 0)", "termination": "Ti, with Zn at 0.21 Å beneath it as cut"}, "method": {"name": "r²SCAN on a slab", "program": "dft", "known_error": "In our r²SCAN tests on four faces of Fe and Ni, work functions were 0.25 to 1.0 eV too low, and Fe's mean surface energy matched measurement; other magnets' are untested."}, "notes": ["The slab was started in the crystal's magnetic order, and no other was tried at the face.", "The surface stress is rough: in our test on one face of a metal, it went from 0.8 to 1.9 N/m with the mesh and the thickness.", "The moments are sizes, for each element's outermost atoms, however deep those lie. Each is within a sphere whose radius is about 0.4 of its atom's shortest bond, so a change in that bond at the face changes the value by that alone.", "The cut breaks 30.2 Ti–Zn (2.82 to 2.91 Å), 17.3 Ti–Ti (2.78 to 2.89 Å), 8.6 Ti–O (2.12 Å) and 4.3 Zn–Zn (2.51 Å) bonds per nm², for the two new faces together.", "The slab is bare and stoichiometric. A learned potential (PET-OMat) chose its cut and starting positions, from which r²SCAN relaxed it. A reconstruction may have been missed, and no other thickness was tried."], "caution": "Some of these results are doubtful; see the notes after them.", "structure": {"cell": {"a": 6.808}, "sites": [["Ti", "12d", 0.125, 0.2084, 0.4584], ["Zn", "8c", 0.0717, 0.0717, 0.0717], ["O", "4a", 0.375, 0.375, 0.375]], "relaxed_in": "r²SCAN", "starting_structure": "a calculated one from the Alexandria database", "slab": {"atoms": 48, "thickness_A": 13.6, "surface_cell": {"a": 6.81, "b": 6.81, "gamma": 90.0}}}, "values": {"surface_energy_J_per_m2": 2.04, "work_function_eV": 3.7, "tensile_surface_stress_averaged_over_directions_N_per_m": 0.8, "outer_atoms_move_out_from_slab_middle_A": {"Ti": -0.11}, "moment_within_spheres_of_topmost_atoms_μB": {"Ti": 0.81}, "their_moment_within_spheres_in_the_crystal_μB": {"Ti": 0.32}}, "ground_state": {"method": "r²SCAN", "program": "dft", "energy_above_hull_meV_per_atom": 0, "magnetic_order": "ferromagnetic", "kind_of_order_is_decided_in_this_method": false}, "notes_on_the_results": {"notes": ["Another cut of this face, which the learned potential puts about as low or lower, wasn't calculated to the end or failed a check.", "The remaining notes are on the crystal's structure and ground state.", "The magnetic order is undecided, since the lowest states are too close to rank with confidence. DFT often gives a metal weak moments that the real one lacks, so this one's may not be real."]}, "run_times": {"this_property": ["The learned potential PET-OMat, first guess at the structure, which DFT may not use (24 atoms): 11 s on 4 vCPUs (Intel Xeon).", "The learned potential PET-OMat, screening and relaxations of candidate slabs, 5 runs: from 32 s (at most 96 atoms, 1 face) to 86 s (at most 96 atoms, 5 faces) on 16 vCPUs, summing to 4.8 min.", "r²SCAN relaxation in a fixed cell, 4 runs (spin-polarised, cell with vacuum, 6 steps): from 6.2 min (72 atoms, 16 k-points) to 19 min (72 atoms, 24 k-points) on 16 vCPUs (Intel Xeon), summing to 51 min.", "r²SCAN single point, 8 runs (spin-polarised): from 2.4 min (24 atoms, 640 k-points) to 29 min (96 atoms, 36 k-points, cell with vacuum) on 16 vCPUs (Intel Xeon), summing to 66 min.", "Together these used 32 vCPU-hours.", "These runs were for 4 cuts of its faces together."]}}